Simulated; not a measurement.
{"formula": "CrF3", "space_group": "R-3c", "property": "relaxed structure and ground state", "method": {"name": "vdW-DF-cx", "program": "VASP 6.6.1", "in_general": "The crystal is relaxed with density functional theory in VASP, a plane-wave PAW code, using vdW-DF-cx, a nonlocal van der Waals functional, with spin. DFT starts from a learned potential's guess (PET-MAD or PET-OMat) where that lies near the starting structure, and from the starting structure too where the guess goes far. A few collinear magnetic orders are tried wherever a moment survives, and the relaxation keeps the starting symmetry unless such an order lowers it. All this is at 0 K, for perfectly ordered crystals, without zero-point energy, spin–orbit coupling or a Hubbard U. VASP gives the energies, forces and stresses, and our own optimiser moves the atoms and the cell, with the stress corrected for the finite cutoff.", "caveats": ["This functional's exchange is a GGA's, which makes a magnetic insulator's gap far too narrow, or closes it. In our test rev-vdW-DF2 gave NiCl₂ 1.0 eV, where HSE06 gave 4.2."]}, "notes": ["This functional's exchange is a GGA's, which makes a magnetic insulator's gap far too narrow, or closes it. In our test rev-vdW-DF2 gave NiCl₂ 1.0 eV, where HSE06 gave 4.2."], "caution": "Some of these results are doubtful; see the notes after them.", "structure": {"cell": {"a": 4.892, "c": 13.322}, "sites": [["Cr", "6b", 0, 0, 0], ["F", "18e", 0.364, 0, 0.25]], "relaxed_in": "vdW-DF-cx", "starting_structure": "a measured one from the Crystallography Open Database", "before_relaxation": {"space_group": "R-3c", "cell": {"a": 4.986, "c": 13.214}, "sites": [["Cr", "6b", 0, 0, 0], ["F", "18e", 0.3847, 0, 0.25]]}}, "values": {"volume_Å3_per_atom": 11.51, "density_g_per_cm3": 3.93, "formation_energy_eV_per_atom": -2.67, "band_gap_eV": 1.15, "least_direct_gap_eV": 1.21, "magnetic_order": "ferromagnetic", "net_spin_moment_μB_per_formula_unit": 3.0, "largest_atomic_spin_moment_μB": 2.39}, "measured": ["Measured at an unlisted temperature: a = 4.986 Å and c = 13.214 Å (Acta Crystallographica B, 2004; COD 2102652). The relaxed volume is 3.0% smaller. In the measured cell, the relaxed fractional coordinates put every atom within 0.11 Å of its measured place."], "notes_on_the_results": {"notes": ["Relaxed CrF₃: space group R-3c, 8 atoms in the primitive cell, 11.51 Å³ per atom, 3.93 g/cm³", "Neighbours: Cr has 6 F at 1.92 Å [CrF₆ octahedron]. F has 2 Cr at 1.92 Å (139° apart). The shortest Cr–Cr distance is 3.59 Å.", "Formation energy: −2.670 eV per atom, from antiferromagnetic bcc Cr (space group Im-3m) and F₂ molecules.", "Magnetism: undecided, since the lowest states are too close to rank with confidence. One has opposed spins and no net moment, and the results here are for another, which is ferromagnetic, with a net moment of 3.00 μB per formula unit (μ₀M = 0.760 T). The moments within atomic spheres, whose radii are about 0.4 of each atom's shortest bond and so grow with it, are Cr 2.39 μB.", "This is the lowest state found from eight collinear starts. On the structure relaxed from parallel spins, rougher runs with fewer k-points give the states these energies in meV per Cr, by the share of Cr–Cr pairs that are opposed: 1/3 at 3.59 Å and 2/3 at 5.26 Å, −0.1; parallel, 0; 2/3 at 3.59 Å and 2/3 at 5.26 Å, +0.7; 1/3 at 3.59 Å and 1/3 at 5.26 Å, +0.9; all at 3.59 Å and none at 5.26 Å, +2.4. With each relaxed and with the full k-points, the best other state lies 0.1 meV per Cr higher. The gap depends on the order: in vdW-DF-cx and on the same k-points, the other state, with opposed spins and no net moment, has a gap that is 0.60 eV wider. The list leaves out further states, from +3.2 up.", "Band gap (vdW-DF-cx): 1.15 eV, indirect, from Γ to the zone-boundary point k = (0, 0.5, 1). Both edges belong to the majority spin. The least direct gap within one spin is 1.21 eV, at Γ. Here k is in the reciprocal axes of the conventional cell."]}, "run_times": {"this_calculation": ["The learned potential PET-OMat, first guess at the structure, which DFT may not use (8 atoms): 12 s on 4 vCPUs (Intel Xeon).", "VASP, vdW-DF-cx single point, 6 runs (8 atoms): from 43 s (4×4×4 k-mesh, spin-polarised, light settings) to 96 s (6×6×6 k-mesh, spin-polarised) on 16 vCPUs, summing to 6.0 min.", "VASP, vdW-DF-cx single point, 7 runs (spin-polarised): from 49 s (16 atoms, 32 k-points, light settings) to 3.4 min (32 atoms, 16 k-points, light settings) on 32 vCPUs, summing to 13 min.", "The learned potential PET-OMat, finite-difference Hessian to precondition DFT's relaxation, 4 runs: from 12 s (16 atoms) to 13 s (8 atoms) on 4 vCPUs (AMD EPYC), summing to 49 s.", "VASP, vdW-DF-cx relaxation, 2 runs (8 atoms, spin-polarised): 95 s (4×4×4 k-mesh, 3 steps) and 3.8 min (98 k-points, 4 steps) on 16 vCPUs (AMD EPYC).", "VASP, vdW-DF-cx relaxation, 2 runs (16 atoms, spin-polarised): 3.8 min (24 k-points, 3 steps) and 3.8 min (30 k-points, 4 steps) on 32 vCPUs.", "VASP, vdW-DF-cx single point with band energies (8 atoms, 6×6×6 k-mesh, bands at 121 k-points, spin-polarised): 2.4 min on 16 vCPUs (Intel Xeon).", "Together these used 15 vCPU-hours."]}}